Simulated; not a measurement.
{"formula": "MnPd3Al", "space_group": "Cmcm", "property": "orbital make-up of the electronic states", "method": {"name": "r²SCAN, with Löwdin's projections of the states", "program": "our DFT code", "known_error": "In our tests on 61 crystals, our DFT code and VASP agreed within 0.05 eV on a centre and 1 point on a share nine times in ten, but another choice of orbitals often changes a share by 10 to 60% of itself, and typically moves a centre by 0.1 eV, or by 0.3 for an early metal's d and 0.7 for a metal's p."}, "notes": ["Our DFT code projects the states on free atoms' orbitals, made orthogonal by Löwdin's method, and our own script averages over energy, so counts and shares are approximate.", "A shell's centre is the mean energy of the middle 80% of its filled states, over all its element's atoms, and its marks are the means around their 10% and 90% points. Its count includes its share of the bonds, so a formally empty shell has one too.", "Energies are from the Fermi level, and states are counted down to −12 eV, or −17 for Al 3p. A shell may have gaps between its marks, so its centre is a mean and needn't be a level. Weight in a distant band can pull a mark far out, and the centre too.", "Densities of states are of both spins, and are converged to about 5%, except beside narrow peaks and in dips. Those at the Fermi level are averaged over about 0.1 eV, so beside a steep edge they take in its tail.", "The rest of the states lies in shells that aren't named, such as most elements' outer s, or in no orbital, as between the atoms. Most metals' empty p shells aren't projected on, so their neighbours' counts and shares take in part of that weight.", "The remaining notes are on the crystal's structure and ground state.", "r²SCAN can give a metal moments that are too large, or that the real one lacks, and can choose the wrong order."], "caution": "The crystal's structure or ground state is in some doubt; see the notes after the results.", "structure": {"cell": {"a": 4.288, "b": 15.927, "c": 4.274}, "sites": [["Mn", "4c", 0, 0.15, 0.25], ["Pd", "4c", 0, 0.5591, 0.25], ["Pd", "4c", 0, 0.7498, 0.25], ["Pd", "4c", 0, 0.9415, 0.25], ["Al", "4c", 0, 0.3522, 0.25]], "relaxed_in": "r²SCAN", "starting_structure": "a calculated one from the Alexandria database"}, "values": {"filled_shells": {"Mn 3d": {"electrons_per_atom": 5.4, "centre_eV": -3.28, "lower_mark_eV": -5.1, "upper_mark_eV": -1.5}, "Pd 4d": {"electrons_per_atom": 9.4, "centre_eV": -3.33, "lower_mark_eV": -5.1, "upper_mark_eV": -1.5}, "Al 3p": {"electrons_per_atom": 2.3, "centre_eV": -3.84, "lower_mark_eV": -6.1, "upper_mark_eV": -0.5}}, "states_at_the_fermi_level_per_eV_per_atom": 0.4, "mean_states_per_eV_per_atom_in_ranges_from_the_fermi_level": {"−1.5 to 0 eV": 0.57, "−0.3 to 0 eV": 0.41, "0 to 0.3 eV": 0.38, "0 to 1.5 eV": 0.38}, "shares_at_the_fermi_level_percent": {"Pd 4d": 38, "Al 3p": 25, "Mn 3d": 13, "the rest": 23}, "states_at_the_fermi_level_per_eV_per_atom_of_its_element": {"Mn 3d": 0.27, "Pd 4d": 0.25, "Al 3p": 0.49}}, "ground_state": {"method": "r²SCAN", "program": "our DFT code", "energy_above_hull_meV_per_atom": 60, "magnetic_order": "antiferromagnetic"}, "notes_on_the_results": {"notes": ["Within 1.5 eV of the Fermi level the density of states, per eV and atom and averaged over about 0.1 eV, is highest (1.30) at the lower end of that range. Within 1.5 eV of the Fermi level it is lowest (0.31) at +0.90 eV.", "The remaining notes are on the crystal's structure and ground state.", "A non-collinear magnetic order, of which none was calculated, is likely to be lower.", "In its magnetic order, a distortion shifts atoms by up to 0.01 Å, which is averaged out in the structure that is given."]}, "run_times": {"this_property": ["Our DFT code, r²SCAN single point with density of states (20 atoms, 200 k-points, 1,080-point k-mesh for the density of states, spin-polarised): 5.1 min on 16 vCPUs (Intel Xeon)."]}}